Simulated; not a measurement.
{"formula": "Ba2CdNpS5", "space_group": "Cmc2_1", "property": "Bader charges", "method": {"name": "r²SCAN+rVV10, with Bader's analysis of the density", "program": "our DFT code", "known_error": "In our tests on over 100 crystals, our DFT code's and VASP's mean charges of an element differed by 0.01 e in the median, and by about 0.3 e at most, in perchlorates, where our DFT code's match a calculation with all the electrons."}, "notes": ["Sites are numbered by element in the order of the structure's list, and are given only where an element's atoms differ by 0.05 e or more.", "A Bader charge is not an oxidation state: in a salt it's usually smaller, and in an alloy it also counts how the atoms share the space.", "Our own script averages the atoms' charges, and gives any maximum of the density on a bond between two like atoms of a non-metal or metalloid to those atoms.", "The values leave out spin–orbit coupling.", "The remaining notes are on the crystal's structure and ground state.", "A partly filled 5f shell has several states in r²SCAN, and a calculation can end in one that is up to 0.1 eV per atom above the lowest, with another gap and another ranking of the magnetic orders.", "The ground state's moments on neptunium are the spins alone, without the orbital moments that spin–orbit coupling brings. The real moments on neptunium, and their order, may be quite different, or they may vanish.", "r²SCAN puts the filled 5f levels of neptunium too high and the empty ones too low, so the real gap may be much wider than r²SCAN's.", "With spin–orbit coupling a gap in r²SCAN+rVV10 is usually too narrow, so it needn't be nearer the real one than the gap without.", "r²SCAN+rVV10 can choose the wrong magnetic order, or give one to a crystal that really has none."], "caution": "The crystal's structure or ground state is in some doubt; see the notes after the results.", "values": {"mean_charges_e": {"Ba": 1.49, "Cd": 0.86, "Np": 2.03, "S": -1.17}, "charges_of_unlike_sites_e": {"S1": -1.01, "S2": -1.2, "S3": -1.2, "S4": -1.25, "S5": -1.19}, "mean_basin_volumes_Å3": {"Ba": 26.2, "Cd": 19.4, "Np": 19.4, "S": 29.6}}, "structure": {"cell": {"a": 4.178, "b": 17.809, "c": 12.864}, "sites": [["Ba", "4a", 0, 0.109, 0], ["Ba", "4a", 0, 0.1285, 0.376], ["Cd", "4a", 0, 0.457, 0.2366], ["Np", "4a", 0, 0.2076, 0.6721], ["S", "4a", 0, 0.0579, 0.6299], ["S", "4a", 0, 0.2862, 0.035], ["S", "4a", 0, 0.3076, 0.3117], ["S", "4a", 0, 0.3549, 0.6844], ["S", "4a", 0, 0.4955, 0.9144]], "relaxed_in": "r²SCAN+rVV10", "starting_structure": "a calculated one from the Alexandria database"}, "ground_state": {"method": "r²SCAN+rVV10", "program": "our DFT code", "energy_above_hull_meV_per_atom": 0, "magnetic_order": "ferromagnetic", "kind_of_order_is_decided_in_this_method": false}, "notes_on_the_results": {"notes": ["The remaining notes are on the crystal's structure and ground state.", "The magnetic order is undecided, since the lowest states are too close to rank with confidence.", "The gap depends on the order: in r²SCAN+rVV10 and on the same k-points, another state, with opposed spins and no net moment, has a gap that is 0.08 eV wider."]}, "run_times": {"this_property": ["Our DFT code, r²SCAN+rVV10 single point with Bader charges (18 atoms, 160 k-points, spin-polarised): 6.1 min on 16 vCPUs (Intel Xeon)."]}}